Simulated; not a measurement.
{"material": "amorphous Zn₄₅In₃₉W₁₆ oxide", "family": "amorphous oxide semiconductors", "design": {"base": "Zn", "second": "In", "second_percent": 39, "third": "W", "third_percent": 16, "fourth": null, "fourth_percent": 0}, "nominal_atomic_percent": {"In": 15.51, "O": 60.24, "W": 6.36, "Zn": 17.89}, "method": "One cell of this glass, which learned potentials quenched from the melt and DFT then relaxed. One cell's values scatter about the glass's. Springs kept the hot anions from pairing. So fast a quench leaves more disorder than a real glass has, and the composition may really crystallise or unmix. VASP then calculated the cells in r²SCAN+rVV10 at one k-point, without spin. A cell counts as relaxed if no force is over 0.15 eV/Å. A learned potential proposes how the ions follow a strain or a field, and directions in which it slides are pinned. That can leave one cell's modulus a fifth too high. The moduli are Voigt's averages, an upper bound. Neighbours are counted within 1.32 times the cation's usual distance to its three nearest anions, and their means are over the cations. The mean bond length averages each kind of bond's median. The formation energy is from the elements' crystals and molecules, whose runs had their own cutoff and k-meshes, with no correction. The electrons' responses are plain r²SCAN's. ε∞ is from our DFT code, by perturbation theory on a 3×3×3 mesh, with the cells as VASP had relaxed them. The ions' part of κ is VASP's, with Born charges from a finite field at one k-point. The spectrum is VASP's, of independent electrons on a 3×3×3 mesh, with the empty bands raised by HSE06's shift. Tauc's line is fitted where α is 30,000 to 200,000 per cm, and no gap is given where it ends well below the cells' lowest transitions. The index is at 633 nm, from our DFT code's ε∞, with that spectrum's dispersion.", "check_against_measurements": {"summary": "Against measurements on dense films and bulk glasses of oxides and oxynitrides, this method's mean error, and its root-mean-square error in a change, were: density 1% low and 5% (45 cases); Young's modulus 18% low and 21% (29 cases); index 1% high and 3% (34 cases); dielectric constant κ 3% low and 37% (76 cases); Tauc gap 13% low and 23% (31 cases, and 1 with no value). Over amorphous materials of all sorts, they were 1% high and 2% for 50 bond lengths, and 1% high and 13% for 53 coordination numbers. No formation energy or thermal conductivity was compared. Those cases had ε∞ from VASP's finite field at one k-point, so the index and κ with our DFT code's ε∞ haven't been compared with measurements.", "properties": {"density": {"bar": "met", "least_change_taken_as_resolved": "12%"}, "Young's modulus": {"bar": "missed, with an error in a change of 21% (23% among films), against a bar of 11% and 64% for predicting no change", "least_change_taken_as_resolved": "26%"}, "refractive index": {"bar": "missed, with an error in a change of 4.1% among films, against a bar of 3.5% and 19% for predicting no change", "least_change_taken_as_resolved": "7%"}, "dielectric constant κ": {"bar": "missed, with an error in a change of 37% (45% among films), against a bar of 15% and 90% for predicting no change", "least_change_taken_as_resolved": "57%"}, "mean bond length": {"bar": "missed, with an error in a change of 2.7% among films, against a bar of 2% and 22% for predicting no change", "least_change_taken_as_resolved": "4%"}, "mean coordination number": {"bar": "missed, with an error in a change of 13% (15% among films), against a bar of 10% and 69% for predicting no change", "least_change_taken_as_resolved": "17%"}}}, "atoms_in_the_cell": {"In": 16, "O": 63, "W": 7, "Zn": 18}, "density_g_per_cm3": 6.445, "youngs_modulus_gpa": 91.947, "mean_coordination": 5.098, "mean_bond_length_angstrom": 2.057, "formation_energy_ev_per_atom": -1.818, "static_dielectric_constant": 13.578, "refractive_index": 2.102, "tauc_gap_ev": 3.172, "bulk_modulus_gpa": 82.387, "shear_modulus_gpa": 34.987, "electronic_dielectric_constant": 4.198, "hse06_gap_between_levels_at_gamma_ev": 3.014, "failures": [], "structure_from_the_learned_potential": {"cubic_cell_side_angstrom": 11.213, "positions_angstrom": {"In": [[3.083, 3.125, 0.098], [7.815, 9.892, 9.138], [8.058, 8.317, 6.025], [2.332, 7.65, 9.346], [10.672, 8.197, 9.8], [0.499, 5.79, 1.068], [4.797, 4.63, 9.035], [1.277, 9.236, 6.189], [9.821, 10.591, 0.732], [5.729, 9.393, 0.651], [10.786, 3.362, 7.428], [8.186, 5.98, 8.53], [5.16, 6.674, 6.363], [4.292, 6.374, 0.774], [10.946, 8.305, 3.531], [2.422, 1.089, 6.99]], "O": [[4.029, 7.28, 4.704], [3.008, 3.543, 9.258], [1.182, 3.746, 0.477], [0.332, 10.047, 4.52], [3.688, 11.156, 8.32], [1.352, 8.911, 10.718], [9.086, 2.67, 10.388], [7.195, 2.099, 6.922], [2.621, 11.048, 1.205], [3.886, 6.451, 9.918], [7.411, 0.825, 9.505], [2.306, 8.752, 2.883], [9.244, 6.965, 7.064], [6.541, 3.35, 9.297], [6.165, 6.154, 8.319], [8.876, 4.059, 8.111], [0.818, 5.107, 7.508], [5.956, 0.123, 1.337], [2.926, 2.252, 2.219], [2.471, 6.101, 1.751], [10.99, 1.196, 0.564], [8.52, 7.875, 9.554], [3.397, 9.843, 5.919], [8.901, 0.049, 2.45], [2.238, 4.589, 4.502], [6.082, 8.655, 7.028], [3.818, 8.289, 8.02], [0.313, 2.966, 9.428], [5.167, 5.595, 2.627], [8.633, 10.185, 7.17], [0.644, 7.384, 5.32], [9.64, 1.295, 5.235], [6.913, 6.769, 5.214], [10.021, 7.388, 0.491], [5.889, 8.785, 2.789], [10.956, 6.346, 2.924], [6.969, 0.427, 4.284], [8.078, 5.648, 10.697], [7.937, 6.662, 2.102], [4.353, 1.498, 0.177], [4.752, 4.362, 0.182], [0.156, 9.504, 1.678], [9.894, 10.245, 9.843], [10.103, 4.232, 0.922], [4.086, 5.035, 7.06], [5.725, 11.114, 6.571], [0.368, 2.444, 3.42], [8.902, 9.074, 4.226], [5.817, 9.588, 9.632], [9.605, 1.635, 7.978], [3.51, 1.731, 5.343], [8.736, 3.074, 3.207], [7.05, 2.733, 1.123], [3.697, 8.609, 0.615], [0.708, 8.161, 8.063], [1.275, 2.687, 6.469], [4.134, 10.949, 3.343], [0.785, 6.287, 10.196], [6.183, 7.375, 0.109], [10.354, 4.22, 5.334], [0.913, 10.934, 7.334], [8.015, 9.193, 0.624], [5.363, 2.175, 2.972]], "W": [[2.066, 9.393, 1.228], [10.783, 2.819, 11.085], [10.085, 2.769, 4.291], [7.898, 2.39, 8.51], [8.173, 7.259, 0.474], [4.57, 9.922, 7.329], [4.288, 1.01, 2.065]], "Zn": [[5.696, 3.917, 1.883], [5.159, 0.93, 4.894], [6.376, 6.923, 3.408], [7.506, 1.522, 2.667], [2.295, 2.659, 4.1], [4.114, 8.982, 3.839], [7.378, 9.967, 3.214], [1.493, 4.716, 9.303], [10.366, 11.083, 7.996], [9.911, 10.884, 4.12], [5.464, 7.669, 9.334], [2.438, 4.34, 6.482], [7.71, 0.356, 6.091], [3.325, 5.911, 3.538], [0.611, 5.572, 4.424], [8.2, 4.025, 0.448], [11.097, 6.673, 6.979], [6.279, 1.508, 10.971]]}}, "structure_relaxed_by_dft": {"cubic_cell_side_angstrom": 11.101, "positions_angstrom": {"In": [[3.037, 2.829, 10.959], [7.714, 9.848, 8.942], [8.067, 8.218, 5.98], [2.334, 7.758, 9.383], [10.46, 8.106, 9.595], [0.373, 5.774, 1.0], [4.715, 4.455, 8.825], [1.343, 9.32, 6.185], [9.664, 10.438, 0.733], [5.514, 9.26, 0.641], [10.728, 3.3, 7.308], [8.138, 5.885, 8.476], [5.176, 6.61, 6.332], [4.104, 6.178, 0.601], [10.785, 8.229, 3.595], [2.504, 1.452, 7.365]], "O": [[4.133, 7.156, 4.611], [3.067, 3.027, 8.824], [1.266, 3.826, 11.066], [0.354, 10.004, 4.513], [3.639, 11.016, 8.408], [1.152, 8.96, 10.634], [9.045, 2.568, 10.222], [7.039, 2.176, 6.782], [2.655, 10.88, 1.252], [3.296, 5.934, 9.695], [7.284, 0.835, 9.356], [2.373, 8.59, 2.845], [9.303, 6.998, 7.168], [6.549, 3.42, 9.187], [6.104, 6.006, 8.266], [8.873, 4.026, 8.007], [0.898, 5.003, 7.522], [5.861, 0.051, 1.462], [2.83, 2.209, 2.196], [2.327, 6.071, 1.672], [10.967, 1.116, 0.589], [8.26, 7.82, 9.494], [3.508, 9.631, 6.009], [8.782, 0.115, 2.415], [2.226, 4.557, 4.39], [6.17, 8.528, 7.097], [3.946, 8.123, 8.144], [0.382, 2.395, 9.175], [5.038, 5.515, 2.455], [8.672, 10.084, 7.059], [0.735, 7.352, 5.277], [9.513, 1.397, 5.104], [6.934, 6.664, 5.176], [9.819, 7.469, 0.554], [5.747, 8.7, 2.759], [10.76, 6.303, 2.886], [6.876, 0.438, 4.309], [8.062, 5.561, 10.636], [7.726, 6.549, 2.101], [4.331, 1.34, 0.202], [4.623, 4.181, 0.019], [0.126, 9.46, 1.789], [9.732, 10.159, 9.742], [10.154, 4.081, 0.85], [4.121, 4.915, 6.873], [5.801, 11.004, 6.736], [0.32, 2.562, 3.283], [8.805, 9.024, 4.164], [5.722, 9.615, 9.527], [9.438, 1.59, 7.764], [3.551, 1.786, 5.534], [8.561, 3.213, 3.122], [6.985, 2.652, 1.07], [3.506, 8.408, 0.353], [0.796, 8.202, 7.966], [1.22, 2.657, 6.19], [4.039, 10.91, 3.505], [0.523, 6.359, 10.051], [5.98, 7.242, 0.022], [10.22, 4.314, 5.268], [1.044, 11.023, 7.345], [7.779, 9.126, 0.661], [5.293, 2.214, 2.997]], "W": [[1.96, 9.275, 1.25], [10.762, 2.647, 10.822], [9.942, 2.892, 4.178], [7.802, 2.389, 8.368], [8.01, 7.197, 0.498], [4.621, 9.85, 7.467], [4.21, 1.0, 2.161]], "Zn": [[5.6, 3.844, 1.756], [5.188, 1.048, 5.063], [6.17, 6.83, 3.419], [7.392, 1.575, 2.718], [2.224, 2.557, 4.24], [4.077, 8.956, 3.931], [7.243, 9.902, 3.127], [1.637, 4.847, 9.297], [10.394, 11.037, 8.001], [9.843, 10.849, 4.045], [5.648, 7.633, 9.175], [2.425, 4.349, 6.34], [7.775, 0.411, 6.038], [3.277, 5.868, 3.43], [0.614, 5.545, 4.339], [8.232, 3.93, 0.53], [0.058, 6.624, 6.947], [6.248, 1.332, 10.922]]}}, "run_times": ["r²SCAN response to a field in our DFT code, 4 runs (99 to 104 atoms): 32 to 35 s each on one H100."]}